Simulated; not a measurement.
{"formula": "SrMnRuGe2", "space_group": "I-4m2", "property": "plasma frequency and Fermi velocity", "method": {"name": "r²SCAN", "program": "The DFT code and BoltzTraP2 26.3.1", "known_error": "In our tests on 28 metals, its plasma frequencies missed the measured ones by 13% in the median and were mostly too high, most of all in the magnets Fe and FeSn, at 1.7 and 2.6 times the measured."}, "notes": ["BoltzTraP2 interpolated the bands from 187 irreducible k-points. The sums over the Fermi surface are at 300 K, without spin–orbit coupling. The plasma frequency is Drude's, unscreened. All electrons are taken to have one mean free path λ, which isn't calculated. Correlations that make electrons heavier are left out.", "These are the figures of the magnetic order that is given, and can change much with that order.", "The remaining notes are on the crystal's structure and ground state.", "r²SCAN can give a metal moments that are too large, or that the real one lacks, and can choose the wrong order."], "structure": {"cell": {"a": 4.131, "c": 11.3}, "sites": [["Sr", "2a", 0, 0, 0], ["Mn", "2c", 0, 0.5, 0.25], ["Ru", "2d", 0, 0.5, 0.75], ["Ge", "4e", 0, 0, 0.3713]], "relaxed_in": "r²SCAN", "starting_structure": "a calculated one from the Alexandria database"}, "values": {"plasma_frequency_eV": 3.52, "rms_fermi_velocity_1e5_m_per_s": 4.8, "resistivity_times_mean_free_path_1e-16_ohm_m2": 19.7, "lowest_plasma_frequency_eV": 3.09, "highest_plasma_frequency_eV": 3.72, "resistivity_times_mean_free_path_along_best_axis_1e-16_ohm_m2": 16.8, "resistivity_times_mean_free_path_along_worst_axis_1e-16_ohm_m2": 30.0, "spin_polarisation_of_current_percent": 5}, "ground_state": {"method": "r²SCAN", "program": "dft", "energy_above_hull_meV_per_atom": 33, "magnetic_order": "ferromagnetic"}, "notes_on_the_results": {"notes": ["The plasma frequency is 3.72 eV in the ab plane and 3.09 along c, with a root mean square of 3.52.", "The resistivity times λ is 16.8 × 10⁻¹⁶ Ω m² in the ab plane and 30.0 along c, with a harmonic mean of 19.7.", "The mean plasma frequency is 2.56 eV for the majority spin and 2.42 eV for the minority spin, which add in squares. In these sums the two spins have 0.15 and 0.25 states per eV and atom, with root-mean-square velocities of 5.74 and 4.16 × 10⁵ m/s. With one relaxation time, the current's spin polarisation is 5%, in favour of the majority spin."]}, "run_times": {"this_property": ["r²SCAN single point with band energies (5 atoms, 1,152 k-points, bands at 87 k-points, spin-polarised): 38 s on 4 vCPUs (AMD EPYC).", "r²SCAN single point with band energies (5 atoms, 1,152 k-points, bands at 187 k-points, spin-polarised): 19 s on 16 vCPUs (AMD EPYC).", "BoltzTraP2, band interpolation and Boltzmann transport, 2 runs (5 atoms, 7 bands): 6 s (87 irreducible k-points) and 7 s (187 irreducible k-points) on 4 vCPUs.", "r²SCAN single point with band energies (5 atoms, 1,152 k-points, bands at 320 k-points, spin-polarised): 19 s on 16 vCPUs (AMD EPYC).", "Together these used 14 vCPU-minutes."]}}